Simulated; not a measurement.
{"formula": "TlOCl", "space_group": "Pmmn", "property": "relaxed structure and formation energy", "method": {"name": "r²SCAN+rVV10", "program": "our DFT code", "known_error": "On layered crystals in our tests, it missed measured formation enthalpies by 0.08 eV per atom and volumes by 1.9% on average. Its competing phases and elements may have used any of our builds. Put on one zero, their energies agreed within 0.13 meV per atom in nine of ten, but about one magnetic run in fifty ended in another state."}, "notes": ["A learned potential took the relaxation's first steps, and DFT finished it. No distortion of lower symmetry was looked for, except any that an order of spins or orbitals brings, so the crystal may be unstable against one.", "The values with spin–orbit coupling rest on a further run, with no atom moved. All the others leave it out. In our tests on six compounds, our DFT code and VASP differed by 0.01 eV per atom on average in the coupling's effect on the formation energy.", "The hull is built from a list of measured and predicted phases of these elements, in the same method. Most of those were relaxed by a learned potential and then loosely by DFT, which in a few left the potential's cell as it was.", "Without spin–orbit coupling, which lowers free atoms of Tl, Pb, Bi and Po, the cohesive energy is too high.", "The formation energy is relative to hcp Tl, Cl₂ molecules and O₂ molecules."], "caution": "Some of these results are doubtful; see the notes after them.", "structure": {"origin_choice": 2, "cell": {"a": 3.683, "b": 4.201, "c": 8.101}, "sites": [["Tl", "2a", 0.25, 0.25, 0.1316], ["Cl", "2b", 0.25, 0.75, 0.6414], ["O", "2b", 0.25, 0.75, 0.0454]], "relaxed_in": "r²SCAN+rVV10", "before_relaxation": {"source": "a calculated one, made by putting other elements into a structure from the Materials Project or the Crystallography Open Database and relaxing it with the learned potential PET-OMat", "space_group": "Pmmn", "origin_choice": 2, "cell": {"a": 3.767, "b": 4.264, "c": 9.079}, "sites": [["Tl", "2a", 0.25, 0.25, 0.1202], ["Cl", "2b", 0.25, 0.75, 0.6752], ["O", "2b", 0.25, 0.75, 0.0404]]}}, "values": {"formation_energy_eV_per_atom": -0.888, "energy_above_hull_meV_per_atom": 0, "cohesive_energy_eV_per_atom": 3.06, "band_gap_eV": 1.08, "gap_is_direct": false, "least_direct_gap_eV": 1.41, "density_g_per_cm3": 6.78, "volume_Å3_per_atom": 20.89, "magnetic_order": "none", "formation_energy_with_spin_orbit_eV_per_atom": -0.856, "band_gap_with_spin_orbit_eV": 1.08, "least_direct_gap_with_spin_orbit_eV": 1.42, "dimensions_of_bonding": 2, "is_polar": false, "nearest_neighbours_Å": {"Tl–O": 2.21, "Tl–Cl": 2.6}, "neighbours": {"Tl": "4 O (2 at 2.21 and 2 at 2.33 Å) and 2 Cl at 2.60 Å", "Cl": "2 Tl at 2.60 Å (90° apart)", "O": "4 Tl (2 at 2.21 and 2 at 2.33 Å)"}, "shortest_distances_of_other_pairs_Å": {"Tl–Tl": 3.51}, "lowest_mixture_of_other_formulas": [{"formula": "Tl2O3", "space_group": "Ia-3", "share_of_atoms": 0.556, "formation_energy_eV_per_atom": -0.844, "structure_is_from": "the Materials Project"}, {"formula": "TlCl3", "space_group": "C2/m", "share_of_atoms": 0.444, "formation_energy_eV_per_atom": -0.939, "structure_is_from": "the Materials Project"}], "energy_above_that_mixture_meV_per_atom": -2}, "notes_on_the_results": {"notes": ["Through its 2 Cl and 4 O, Tl shares edges with 6 Tl, and corners with 2 Tl (Tl–O–Tl 143°).", "The strongest bonds, judged by their lengths, form layers, and the shortest contact between those is Cl–Cl at 3.61 Å.", "Learned potentials relaxed some other structures of this formula and put them higher, and DFT didn't calculate them, so one may still be lower.", "No moments survive from a start with parallel spins.", "The band gap is indirect, from the zone-boundary point k = (0.5, 0.5, 0) to Γ. The least direct gap lies at Γ. Here k is in the reciprocal axes of the conventional cell.", "At its size, the gap in r²SCAN+rVV10 is typically 20 to 40% too narrow, by our tests, and can be under half the real one."]}, "run_times": {"relaxation_and_ground_state": ["Our DFT code, r²SCAN+rVV10 single point, 2 runs (6 atoms): 3 s (48 k-points) and 5 s (64 k-points, spin-polarised) on 4 vCPUs (AMD EPYC).", "Our DFT code, r²SCAN+rVV10 relaxation, 2 runs (6 atoms): 7 s (72 k-points, 5 steps) and 16 s (64 k-points, 8 steps) on 4 vCPUs (AMD EPYC).", "Our DFT code, r²SCAN+rVV10 relaxation (6 atoms, 320 k-points, 2 steps): 5 s on 16 vCPUs (AMD EPYC).", "Our DFT code, r²SCAN+rVV10 single point with band energies, 2 runs (6 atoms, 72 k-points): 4 s (bands at 15 k-points) and 13 s (bands at 121 k-points) on 4 vCPUs (AMD EPYC).", "Our DFT code, r²SCAN+rVV10+SOC single point with band energies (6 atoms, 48 k-points, bands at 14 k-points): 12 s on 4 vCPUs (AMD EPYC).", "Together these used 5.3 vCPU-minutes."]}}